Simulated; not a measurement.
{"formula": "K2CuNbS4", "space_group": "Fddd", "property": "relaxed structure and ground state", "method": {"name": "MS2", "program": "VASP 6.6.1", "in_general": "The crystal is relaxed with density functional theory in VASP, a plane-wave PAW code, using MS2, a meta-GGA functional, with spin. DFT starts from a learned potential's guess (PET-MAD or PET-OMat) where that lies near the starting structure, and from the starting structure too where the guess goes far. A few collinear magnetic orders are tried wherever a moment survives, and the relaxation keeps the starting symmetry unless such an order lowers it. All this is at 0 K, for perfectly ordered crystals, without zero-point energy, spin–orbit coupling, a Hubbard U or long-range dispersion forces. VASP gives the energies, forces and stresses, and our own optimiser moves the atoms and the cell, with the stress corrected for the finite cutoff. In our tests, runs on one structure settled in states up to 0.17 eV per atom apart, and volumes were up to 8% too small."}, "structure": {"origin_choice": 2, "cell": {"a": 5.506, "b": 13.224, "c": 23.318}, "sites": [["K", "16g", 0.125, 0.125, 0.4464], ["Cu", "8a", 0.125, 0.125, 0.125], ["Nb", "8b", 0.125, 0.125, 0.625], ["S", "32h", 0.1192, 0.2746, 0.9305]], "relaxed_in": "MS2", "starting_structure": "a measured one from the Crystallography Open Database", "before_relaxation": {"space_group": "Fddd", "origin_choice": 2, "cell": {"a": 5.585, "b": 13.132, "c": 23.126}, "sites": [["K", "16g", 0.125, 0.125, 0.4465], ["Cu", "8a", 0.125, 0.125, 0.125], ["Nb", "8b", 0.125, 0.125, 0.625], ["S", "32h", 0.1139, 0.274, 0.931]]}}, "values": {"volume_Å3_per_atom": 26.53, "density_g_per_cm3": 2.84, "formation_energy_eV_per_atom": -1.11, "band_gap_eV": 2.24, "least_direct_gap_eV": 2.4, "magnetic_order": "none"}, "measured": ["Measured at an unlisted temperature: a = 5.585 Å, b = 13.132 Å and c = 23.126 Å (Zeitschrift für Kristallographie 211, 931, 1996; COD 8103944). The relaxed volume is 0.1% larger. In the measured cell, the relaxed fractional coordinates put every atom within 0.04 Å of its measured place."], "notes_on_the_results": {"notes": ["Relaxed K₂CuNbS₄: space group Fddd, 16 atoms in the primitive cell, 26.53 Å³ per atom, 2.84 g/cm³", "Neighbours: K has 8 S (2 at 3.38, 4 at 3.44 and 2 at 3.56 Å). Cu has 4 S at 2.33 Å and 2 Nb at 2.75 Å [CuS₄ tetrahedron, angles 106 to 113°]. Nb has 4 S at 2.29 Å and 2 Cu at 2.75 Å [NbS₄ tetrahedron]. S has 1 Nb at 2.29 Å, 1 Cu at 2.33 Å (Nb–S–Cu 73°) and 4 K (1 at 3.38, 2 at 3.44 and 1 at 3.56 Å). The shortest K–Cu distance is 3.95 Å and K–Nb 3.95 Å.", "Formation energy: −1.110 eV per atom, from bcc K (space group Im-3m), fcc Cu (space group Fm-3m), bcc Nb (space group Im-3m) and orthorhombic S₈ (space group Fddd).", "Magnetism: no moments survive from a start with parallel spins.", "Band gap (MS2): 2.24 eV, indirect, from a point near k = (0.47, 0, 0) to a point near k = (0, 0, 0.67). The least direct gap is 2.40 eV, at a point near k = (0.47, 0, 0). Here k is in the reciprocal axes of the conventional cell."]}, "run_times": {"this_calculation": ["VASP, MS2 single point (16 atoms, 15 k-points, spin-polarised, light settings): 14 min on 4 vCPUs (AMD EPYC).", "VASP, MS2 single point (16 atoms, 81 k-points): 11 min on 16 vCPUs (Intel Xeon).", "The learned potential PET-OMat, finite-difference Hessian to precondition DFT's relaxation (16 atoms): 11 s on 4 vCPUs (Intel Xeon).", "VASP, MS2 relaxation (16 atoms, 15 k-points, 3 steps): 9.2 min on 16 vCPUs (Intel Xeon).", "VASP, MS2 single point with band energies (16 atoms, 20 k-points, bands at 85 k-points): 18 min on 16 vCPUs (AMD EPYC).", "Together these used 11 vCPU-hours."]}}